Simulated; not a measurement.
{"formula": "InGa2As3", "space_group": "Cc", "property": "point defect", "of": {"defect": "As on Ga's site", "site": ["Ga", "4a", 0.0003, 0.417, -0.0001]}, "method": {"name": "r²SCAN+rVV10 supercell at one k-point, searched from several starting structures in PBEsol, corrected for its size, and set against HSE06's band edges", "program": "VASP 6.6.1, with our DFT code for the band edges and the permittivity, and pydefect 0.10.1 for the correction", "known_error": "This sort of defect wasn't checked systematically, but donors' levels deeper than 0.1 eV were 0.4 eV from measured ones on average, and anion vacancies' 0.6 eV; formation energies were 0.5 eV off for Schottky and Frenkel pairs, nearly all in halides, and a like calculation of neutral oxygen vacancies was 0.8 eV off."}, "notes": ["Charges from +2 to −2 were calculated, in a supercell of 48 atoms whose images lie 10.8 Å apart. There, at one mean-value k-point, away from Γ, VASP relaxed 19 defect structures with PBEsol, and then, with r²SCAN+rVV10, the best at each charge that the defect held. A relaxation stops, often at its first step in the second functional, once it is predicted to gain under 4 meV more in the first or 8 meV in the second, and that gain is counted. One that runs out of steps may have up to 50 meV left. The size correction (after Kumagai and Oba) uses a static permittivity of 14.3 to 14.4 by axis. Of two sites it is on the one that is lowest at a charge of +2, by 0.06 eV in PBEsol. Its other charges were started only there, and on another site its levels may differ.", "Only the nearest neighbours are listed, so longer bonds may be left out."], "caution": "Some of these results are doubtful; see the notes after them.", "structure": {"cell": {"a": 7.085, "b": 12.295, "c": 7.073, "beta": 109.27}, "sites": [["In", "4a", 0, 0.086, 0], ["Ga", "4a", 0.0003, 0.417, -0.0001], ["Ga", "4a", 0.4992, 0.246, -0.0006], ["As", "4a", 0.364, 0.4071, 0.1102], ["As", "4a", 0.3675, 0.2399, 0.6302], ["As", "4a", 0.3918, 0.0817, 0.1321]], "relaxed_in": "r²SCAN+rVV10", "starting_structure": "a calculated one from the Alexandria database"}, "values": {"host_band_gap_eV": 1.01, "stable_charges": [2, 1, 0], "transition_levels": [{"charges": "+2/+1", "above_valence_band_eV": 0.42, "below_conduction_band_eV": 0.59}, {"charges": "+1/0", "above_valence_band_eV": 0.8, "below_conduction_band_eV": 0.21}], "formation_energy_with_fermi_level_at_valence_band_top_eV": {"+2": 0.56, "+1": 0.98, "0": 1.78, "-1": 3.27}, "formation_energy_with_fermi_level_in_mid_gap_eV": 1.48, "growth_for_these_energies": {"favours_the_defect": "most", "chemical_potentials_from_elements_at_0_K_eV": {"As": 0.0, "Ga": -0.88}, "in_equilibrium_with": ["the phases into which the crystal would decompose, in its place", "elemental As", "solid GaAs from the Materials Project"]}, "opposite_growth": {"chemical_potentials_from_elements_at_0_K_eV": {"As": -0.72, "Ga": -0.16}, "in_equilibrium_with": ["the phases into which the crystal would decompose, in its place", "elemental In", "solid GaAs from the Materials Project", "solid InAs from the Materials Project"], "adds_to_formation_energy_eV": 1.44}, "unpaired_electrons": {"+2": 0, "+1": 1, "0": 0}, "capture_of_a_carrier": {"charge_before": 2, "captures": "electron", "zero_phonon_line_eV": 0.59, "relaxation_energy_eV": 0.18, "mean_phonon_energy_meV": 22, "huang_rhys_factor": 8.5, "classical_barrier_to_nonradiative_capture_eV": 0.23, "emission_peak_if_radiative_eV": 0.41, "emission_width_at_300_K_eV": 0.24}}, "ground_state": {"method": "r²SCAN+rVV10", "program": "our DFT code", "energy_above_hull_meV_per_atom": 11, "magnetic_order": "none"}, "notes_on_the_results": {"notes": ["Aligned by the mean electrostatic potential, HSE06's valence-band top lies 0.15 eV below r²SCAN+rVV10's, and its conduction-band bottom 0.23 eV above r²SCAN+rVV10's, whose gap is 0.63 eV with the supercell's settings. Unless it is said below, a deep level stays put while those edges move, so its depth changes by that edge's shift.", "No negative state was found to be stable in the gap (though the crossing (0/−1) lies only 0.48 eV inside the conduction band).", "At a charge of +2, it has 4 As at 2.45 to 2.50 Å, where Ga had 4 As at 2.45 Å. At a charge of +1, with one unpaired electron and 77% of the atoms' spin on five As, it has 4 As at 2.51 to 2.56 Å, where Ga had 4 As at 2.45 Å. At a charge of 0, it has 4 As at 2.57 to 2.65 Å, where Ga had 4 As at 2.45 Å.", "These energies put the crystal 11 meV per atom above its competing phases of other formulas, which is within the functional's error, so it is taken as level with them, which narrows the chemical potentials' range or fixes them.", "At a charge of +2 the defect can capture an electron from the conduction-band bottom, which frees 0.59 eV. The atoms then move, by 2.4 amu^½ Å in mass-weighted distance, and give 0.18 eV to phonons, so the emission peaks at 0.41 eV. Of that relaxation, 0.02 eV is the correction for the cell's size, mostly for the ions' polarisation beyond it. The motion and its forces are only those within the cell. By the forces that set off that motion, the phonons' mean energy is 22 meV, and so the Huang–Rhys factor is 8.5. That makes the band 0.15 eV wide at half its height in the cold, and 0.24 eV at 300 K. The two states' parabolas cross 0.23 eV up, which is the classical barrier to capture without light. Any error in HSE06's gap passes into these energies. Stiff modes rule the phonons' mean energy, so the Huang–Rhys factor is a lower bound. In our tests in GaN, this method's emission peaks were 0.15 to 0.9 eV too low.", "These further numbers aren't settled. At a charge of +1 the search for a trapped electron found one that is bound by 0.51 eV, but only 18% of it lies on its leading atom. The distortion that traps the electron costs 0.17 eV, so that its light would peak at 0.33 eV.", "With the Fermi level at the valence-band top, the formation energy is 4.91 eV at a charge of −2. By these runs that charge is never stable, and in a larger cell the defect may not keep it.", "The remaining notes are on the crystal's structure and ground state.", "At its size, the gap in r²SCAN+rVV10 is typically 20 to 40% too narrow, by our tests, and can be under half the real one."]}, "run_times": {"this_property": ["Our DFT code, r²SCAN single point, 2 runs (12 atoms): 11 s (36 k-points) and 29 s (135 k-points) on 4 vCPUs (AMD EPYC).", "Our DFT code, r²SCAN single point with band energies (12 atoms, 100 k-points, bands at 150 k-points): 32 s on 16 vCPUs (AMD EPYC).", "Our DFT code, r²SCAN single point with band energies, 2 runs (12 atoms): 19 s (4×4×4 k-mesh, bands at 4 k-points) and 25 s (100 k-points, bands at 5 k-points) on 4 vCPUs (AMD EPYC).", "Our DFT code, HSE06 single point with band energies (12 atoms, 4×4×4 k-mesh, bands at 2 k-points): 3.1 min on 16 vCPUs (AMD EPYC).", "Our DFT code, r²SCAN DFPT Γ-point phonons, permittivity and Born charges with their ground state (12 atoms, 135 k-points, further k-points of its own for the field's response): 3.8 min on 16 vCPUs (AMD EPYC).", "pydefect, finite-size charge corrections, 25 runs: 2 to 4 s each on 4 vCPUs (AMD EPYC), summing to 57 s.", "Its runs, timed or not, include those on the perfect crystal, and any on an element, but not those behind its hull of competing phases."]}}